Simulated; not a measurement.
{"formula": "Na2SrOsO6", "space_group": "P2_1/c", "property": "spin–orbit splittings at the band edges", "method": {"name": "r²SCAN with spin–orbit coupling", "program": "dft", "known_error": "In our tests on 11 semiconductors with no atom heavier than tellurium, r²SCAN's split-off energies were typically 5% under the measured ones (in Carrier and Wei, arXiv:cond-mat/0403409), while its gaps are usually too narrow, and its spin splittings have had only one test against measurement (Sakano et al., arXiv:1205.3005)."}, "notes": ["The bands, and so the gap, were made self-consistent with spin–orbit coupling, with no atom moved.", "The crystal has an inversion, which with time reversal keeps every level twofold, so no band's spins are split.", "Coordinates of k are in the reciprocal axes of the conventional cell.", "The remaining notes are on the crystal's structure and ground state.", "The gap in r²SCAN is typically 20 to 30% too narrow, by our tests."], "structure": {"cell": {"a": 5.593, "b": 5.93, "c": 9.835, "beta": 124.3}, "sites": [["Na", "4e", 0.2264, 0.0468, 0.7343], ["Sr", "2a", 0, 0, 0], ["Os", "2d", 0.5, 0, 0.5], ["O", "4e", 0.1834, 0.1567, 0.4608], ["O", "4e", 0.2765, 0.7407, 0.42], ["O", "4e", 0.3994, 0.0712, 0.2904]], "relaxed_in": "r²SCAN", "starting_structure": "a calculated one from the Alexandria database"}, "values": {"r²SCAN_gap_without_the_coupling_eV": 1.26, "r²SCAN_gap_with_the_coupling_eV": 1.18, "valence_top_at": "zone-boundary point k = (0.5, 0, 0)", "conduction_bottom_at": "Γ", "valence_spin_splitting_meV": 0, "valence_spin_splitting_coefficient_α_eV_Å": 0, "conduction_spin_splitting_meV": 0, "conduction_spin_splitting_coefficient_α_eV_Å": 0}, "ground_state": {"method": "r²SCAN", "program": "dft", "energy_above_hull_meV_per_atom": 24, "magnetic_order": "none"}, "notes_on_the_results": {"notes": ["Without the coupling, neither edge is a threefold level that lies clear of the other bands, so no split-off energy is given."]}, "run_times": {"this_property": ["r²SCAN+SOC single point with band energies (20 atoms, 36 k-points, with a search for the band edges over many further k-points): 16 s on 16 vCPUs (Intel Xeon)."]}}